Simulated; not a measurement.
{"formula": "TiFeCo2Ir2Al2", "space_group": "P-4m2", "property": "plasma frequency and Fermi velocity", "method": {"name": "r²SCAN", "program": "The DFT code and BoltzTraP2 26.3.1", "known_error": "In our tests on 28 metals, its plasma frequencies missed the measured ones by 13% in the median and were mostly too high, most of all in the magnets Fe and FeSn, at 1.7 and 2.6 times the measured."}, "notes": ["BoltzTraP2 interpolated the bands from 189 irreducible k-points. The sums over the Fermi surface are at 300 K, without spin–orbit coupling. The plasma frequency is Drude's, unscreened. All electrons are taken to have one mean free path λ, which isn't calculated. Correlations that make electrons heavier are left out.", "These are the figures of the magnetic order that is given, and can change much with that order.", "The remaining notes are on the crystal's structure and ground state.", "r²SCAN puts the magnetic metals Cr, Fe and Co too low in energy beside many of their compounds, so one that has been made can seem unstable, most of all where that element is among its competing phases.", "r²SCAN can give a metal moments that are too large, or that the real one lacks, and can choose the wrong order."], "structure": {"cell": {"a": 4.206, "c": 5.913}, "sites": [["Ti", "1a", 0, 0, 0], ["Fe", "1c", 0.5, 0.5, 0.5], ["Co", "2g", 0, 0.5, 0.2607], ["Ir", "2g", 0, 0.5, 0.7496], ["Al", "1b", 0.5, 0.5, 0], ["Al", "1d", 0, 0, 0.5]], "relaxed_in": "r²SCAN", "starting_structure": "a calculated one from the Open Quantum Materials Database"}, "values": {"plasma_frequency_eV": 3.17, "rms_fermi_velocity_1e5_m_per_s": 5.11, "resistivity_times_mean_free_path_1e-16_ohm_m2": 26.9, "lowest_plasma_frequency_eV": 1.99, "highest_plasma_frequency_eV": 3.61, "resistivity_times_mean_free_path_along_best_axis_1e-16_ohm_m2": 21.4, "resistivity_times_mean_free_path_along_worst_axis_1e-16_ohm_m2": 55.8, "spin_polarisation_of_current_percent": 100}, "ground_state": {"method": "r²SCAN", "program": "dft", "energy_above_hull_meV_per_atom": 38, "magnetic_order": "ferromagnetic"}, "notes_on_the_results": {"notes": ["The plasma frequency is 3.61 eV in the ab plane and 1.99 along c, with a root mean square of 3.17.", "The resistivity times λ is 21.4 × 10⁻¹⁶ Ω m² in the ab plane and 55.8 along c, with a harmonic mean of 26.9.", "The mean plasma frequency is 3.17 eV for the majority spin and 0.00 eV for the minority spin, which add in squares. In these sums the two spins have 0.19 and 0.00 states per eV and atom. With one relaxation time, the current's spin polarisation is 100%, in favour of the majority spin."]}, "run_times": {"this_property": ["r²SCAN single point with band energies, 3 runs (8 atoms, 810 k-points, spin-polarised): from 18 s (bands at 84 k-points) to 32 s (bands at 320 k-points) on 16 vCPUs (AMD EPYC), summing to 70 s.", "BoltzTraP2, band interpolation and Boltzmann transport, 2 runs (8 atoms, 10 bands): 6 s (84 irreducible k-points) and 6 s (189 irreducible k-points) on 4 vCPUs (Intel Xeon).", "Together these used 19 vCPU-minutes."]}}